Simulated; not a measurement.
{"formula": "RbEuP4O12", "space_group": "P2_1/c", "property": "relaxed structure and formation energy", "method": {"name": "r²SCAN", "program": "dft", "known_error": "On oxides and halides in our tests, it missed measured formation enthalpies by 0.07 eV per atom and volumes by 1% on average. Its competing phases and elements may have used any of our builds. Put on one zero, their energies agreed within 0.13 meV per atom in nine of ten, but about one magnetic run in fifty ended in another state."}, "notes": ["A learned potential took the relaxation's first steps, and DFT finished it. No distortion of lower symmetry was looked for, except any that an order of spins or orbitals brings, so the crystal may be unstable against one.", "The hull is built from a list of measured and predicted phases of these elements, in the same method. Most of those were relaxed by a learned potential and then loosely by DFT, which in a few left the potential's cell as it was.", "A label such as P1 counts that element's sites, in the structure's order.", "The formation energy is relative to bcc Rb, distorted bcc Eu (antiferromagnetic in r²SCAN), black P (measured enthalpies usually start from red P or else from white P, which lies higher) and O₂ molecules.", "Our list of phases has no other structure of this formula, so none was compared.", "r²SCAN puts Eu's filled 4f levels too high, which narrows the gap of a compound of divalent Eu or closes it, and its volume can be 5% too small. It also binds trivalent Eu too weakly, by about 0.6 eV for each Eu atom beyond its usual error, in our test against measurement.", "Beside the open 4f shell of trivalent Ce, Eu or Yb, the gap in r²SCAN usually opens at the 4f levels, and was 4 to 8 times too narrow in our tests on five oxides.", "r²SCAN can choose the wrong magnetic order, or give one to a crystal that really has none."], "caution": "Some of these results are doubtful; see the notes after them.", "values": {"formation_energy_eV_per_atom": -2.564, "energy_above_hull_meV_per_atom": 0, "cohesive_energy_eV_per_atom": 5.37, "band_gap_eV": 0.77, "gap_is_direct": false, "least_direct_gap_eV": 0.78, "density_g_per_cm3": 3.71, "volume_Å3_per_atom": 13.75, "magnetic_order": "ferromagnetic", "kind_of_order_is_decided_in_this_method": false, "net_moment_μB_per_formula_unit": 6.0, "dimensions_of_bonding": 3, "is_polar": false, "nearest_neighbours_Å": {"P–O": 1.48, "Eu–O": 2.34, "Rb–O": 2.91}, "neighbours": {"Rb": "11 O at 2.91 to 3.49 Å [2 more O at 3.78 to 3.86 Å]", "Eu": "8 O at 2.34 to 2.49 Å [EuO₈ square antiprism]", "P1, P2, P3 and P4": "4 O at 1.48 to 1.61 Å", "O1": "2 P at 1.61 Å (125° apart)", "O2, O3, O9, O10, O11 and O12": "1 P at 1.48 to 1.49 Å, 1 Eu at 2.37 to 2.49 Å and 1 Rb at 2.91 to 3.23 Å", "O4, O6 and O7": "2 P at 1.59 to 1.61 Å (130 to 133° apart) and 1 Rb at 3.22 to 3.49 Å", "O5": "1 P at 1.49 Å, 1 Eu at 2.43 Å and 1 Rb at 3.45 Å", "O8": "1 P at 1.49 Å and 1 Eu at 2.34 Å"}, "shortest_distances_of_other_pairs_Å": {"Rb–P": 3.49}, "lowest_mixture_of_other_formulas": [{"formula": "EuP3O9", "space_group": "C222_1", "share_of_atoms": 0.722, "formation_energy_eV_per_atom": -2.577, "structure_is_from": "the Materials Project"}, {"formula": "RbPO3", "space_group": "P2_1/c", "share_of_atoms": 0.278, "formation_energy_eV_per_atom": -2.446, "structure_is_from": "the Materials Project"}], "energy_above_that_mixture_meV_per_atom": -23}, "structure": {"cell": {"a": 10.435, "b": 8.991, "c": 12.853, "beta": 124.84}, "sites": [["Rb", "4e", 0.241, 0.0654, 0.044], ["Eu", "4e", 0.316, 0.7264, 0.8156], ["P", "4e", 0.0241, 0.0261, 0.275], ["P", "4e", 0.1983, 0.6054, 0.0212], ["P", "4e", 0.3212, 0.1726, 0.362], ["P", "4e", 0.3843, 0.0943, 0.7397], ["O", "4e", 0.0389, 0.546, 0.8963], ["O", "4e", 0.0676, 0.5838, 0.713], ["O", "4e", 0.1333, 0.5948, 0.3053], ["O", "4e", 0.1531, 0.1562, 0.3385], ["O", "4e", 0.1625, 0.7084, 0.0922], ["O", "4e", 0.2628, 0.0508, 0.5946], ["O", "4e", 0.2749, 0.2081, 0.7522], ["O", "4e", 0.3017, 0.6586, 0.9841], ["O", "4e", 0.3656, 0.0326, 0.3282], ["O", "4e", 0.422, 0.5373, 0.3229], ["O", "4e", 0.4248, 0.2427, 0.4886], ["O", "4e", 0.4837, 0.6788, 0.7455]], "relaxed_in": "r²SCAN", "before_relaxation": {"source": "a calculated one from the Materials Project", "space_group": "P2_1/c", "cell": {"a": 10.66, "b": 9.151, "c": 13.046, "beta": 124.75}, "sites": [["Rb", "4e", 0.2421, 0.0657, 0.0414], ["Eu", "4e", 0.3161, 0.7263, 0.8159], ["P", "4e", 0.0272, 0.0284, 0.2764], ["P", "4e", 0.199, 0.6032, 0.0217], ["P", "4e", 0.3203, 0.1729, 0.3603], ["P", "4e", 0.3845, 0.0941, 0.7404], ["O", "4e", 0.0434, 0.5413, 0.8984], ["O", "4e", 0.0685, 0.5819, 0.7145], ["O", "4e", 0.1287, 0.5951, 0.3027], ["O", "4e", 0.1538, 0.1586, 0.337], ["O", "4e", 0.163, 0.7069, 0.0909], ["O", "4e", 0.2638, 0.0503, 0.5962], ["O", "4e", 0.2758, 0.2081, 0.7515], ["O", "4e", 0.3009, 0.6582, 0.985], ["O", "4e", 0.362, 0.0336, 0.3258], ["O", "4e", 0.4214, 0.5356, 0.3236], ["O", "4e", 0.4237, 0.2412, 0.4861], ["O", "4e", 0.4858, 0.6767, 0.7464]]}}, "notes_on_the_results": {"notes": ["The lowest orders that were compared lie within 1 meV per magnetic atom of each other, so in this method the crystal would order only below about 10 K, if at all, unless other pairs of spins couple more strongly.", "Through its 8 O, Eu shares corners with 8 P. Through its 4 O, each P shares corners with 2 Eu and 2 P (P–O–P 125 to 133°). That count leaves out Rb.", "The relaxed crystal is itself among the listed phases, one from the Materials Project, and the Materials Project or the COD lists a sample in its space group.", "Its Eu has a moment of about 6 μB, which marks it as trivalent, or nearly so. The real trivalent ion has no moment in its ground state, since its orbital moment, which is left out here, cancels its spin. r²SCAN also puts its one empty majority-spin 4f level at or just above the Fermi level, which closes any real gap or makes it far too narrow.", "The magnetic order is undecided, since the lowest states are too close to rank with confidence.", "The band gap is indirect, from Γ to the zone-boundary point k = (0.5, 0, 0). Both edges of the gap belong to the majority spin. The least direct gap within one spin lies at Γ. Here k is in the reciprocal axes of the conventional cell."]}, "run_times": {"relaxation_and_ground_state": ["The learned potential PET-OMat, first guess at the structure, which DFT may not use (72 atoms): 19 s on 4 vCPUs (AMD EPYC).", "r²SCAN single point, 17 runs (spin-polarised): from 30 s (72 atoms, 12 k-points) to 4.0 min (72 atoms, 48 k-points) on 16 vCPUs (AMD EPYC), summing to 25 min.", "r²SCAN relaxation (72 atoms, 24 k-points, spin-polarised, 8 steps): 2.1 min on 16 vCPUs (AMD EPYC).", "r²SCAN single point with band energies, 2 runs (72 atoms, 48 k-points, spin-polarised): 1.9 min (bands at 20 k-points) and 3.3 min (bands at 74 k-points) on 16 vCPUs (AMD EPYC).", "Together these used 8.6 vCPU-hours."]}}